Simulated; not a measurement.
{"formula": "CrThO4(IO3)2", "space_group": "P2_12_12_1", "property": "band gap", "method": {"name": "HSE06, without phonons or spin–orbit coupling, but for the values that name the coupling", "program": "dft", "known_error": "We have no test on chromates, and in our tests on 35 oxides of other early transition metals with wide gaps, HSE06 lay 1.0 eV above the measured edge of absorption on average."}, "notes": ["The chromate ion also absorbs light below this gap, by an excitation within the ion, so the gap is no edge of absorption.", "HSE06's band edges were sought on its k-mesh, at points where the ground state's bands lie at or near their edges, and where its own levels pointed to a narrower gap. So a place that symmetry doesn't fix is usually taken from those bands, and is only rough.", "The change that spin–orbit coupling makes to the gap is from HSE06 made self-consistent with it.", "Coordinates of k are in the reciprocal axes of the conventional cell."], "values": {"band_gap_eV": 3.96, "gap_type": "indirect", "valence_top_at": "near k = (0, 0, 0.39)", "conduction_bottom_at": "zone-boundary point k = (0.5, 0, 0)", "least_direct_gap_eV": 4.0, "least_direct_gap_at": "near k = (0, 0, 0.39)", "band_gap_with_spin_orbit_eV": 3.94, "least_direct_gap_with_spin_orbit_eV": 4.0}, "structure": {"cell": {"a": 7.5, "b": 9.347, "c": 11.989}, "sites": [["Cr", "4a", 0.1906, 0.053, 0.1978], ["Th", "4a", 0.2174, 0.5221, 0.6747], ["I", "4a", 0.1482, 0.7605, 0.9553], ["I", "4a", 0.2178, 0.232, 0.9184], ["O", "4a", 0.0121, 0.6758, 0.5744], ["O", "4a", 0.0062, 0.9757, 0.245], ["O", "4a", 0.068, 0.3515, 0.5517], ["O", "4a", 0.0813, 0.6512, 0.0724], ["O", "4a", 0.1191, 0.634, 0.8407], ["O", "4a", 0.1449, 0.974, 0.7874], ["O", "4a", 0.1579, 0.2251, 0.1835], ["O", "4a", 0.178, 0.3942, 0.9957], ["O", "4a", 0.2171, 0.3095, 0.7808], ["O", "4a", 0.2411, 0.9893, 0.0763]], "relaxed_in": "r²SCAN", "starting_structure": "a calculated one from the Materials Project"}, "ground_state": {"method": "r²SCAN", "program": "dft", "energy_above_hull_meV_per_atom": 0, "band_gap_eV": 2.95, "band_gap_with_spin_orbit_eV": 2.93, "magnetic_order": "none"}, "run_times": {"this_property": ["HSE06 single point with band energies, 2 runs (56 atoms): 54 s (8 k-points, bands at 1 k-point) and 3.6 min (12 k-points, bands at 7 k-points) on 32 vCPUs (Intel Xeon).", "HSE06+SOC single point with band energies (56 atoms, 8 k-points, bands at 1 k-point): 9.0 min on 32 vCPUs (Intel Xeon).", "Together these used 7.2 vCPU-hours."]}}